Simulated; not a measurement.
{"material": "amorphous SiO₂/largely crystalline HfO₂ with an oxide layer of 75% Zr and 25% Ce", "family": "dipole layers between amorphous silica and largely crystalline hafnia", "design": {"dopant": "Ce", "codopant": "Zr", "share": 75}, "added_cations_1e14_per_cm2": {"Ce": 1.81, "Zr": 5.44}, "method": "Learned potentials made this structure. NEP89 quenched the two films, and PET-MAD relaxed them, and then, with every mass set to 25 u, melted the middle of the stack at 5000 K, held it at 3200 K for 4.5 ps, cooled it to 1400 K in 9 ps and then to 100 K, and relaxed it. r²SCAN at 500 eV (PAW, Γ point, dipole correction) then relaxed it for up to 12 steps, towards 0.12 eV/Å. Atoms tagged 0 stayed where the potentials put them, and those tagged 2 moved as one body. The undoped stacks' and crystalline oxides' values were calculated beforehand in the DFT code, with the same PAW files. A threshold shift is the vacuum step of a blank, which is the same stack with a layer of HfO₂, less this stack's.", "check_against_measurements": "This method missed its check: for six elements, differences between mean shifts were 0.32 V off, where 0.25 was allowed and predicting no change gives 0.44. That supports a large change's direction, and not its size. The other quantities are unchecked. No measured shift was compared for Ce. No measured shift was compared for Zr.", "limits": "There is no silicon channel, gate metal or fixed charge, and the layer was put at the interface by hand. The potentials have no explicit long-range electrostatics. PET-MAD's energies favour large dipoles more than r²SCAN's do, so it probably exaggerates differences between layers. The slab's free faces can set its gap. The melt's height is fixed by an assumed volume for each oxide, which the added thickness mostly repeats.", "note": "This is one small glass. Its step scatters from glass to glass by 0.6 to 1.2 V, depending on the layer, so only the mean of many is a prediction. A state's shares are as the DFT code divides it among the atoms, and another division would give other shares.", "zero_of_the_shifts": "The blank only adds HfO₂ to HfO₂, which should shift nothing, yet its vacuum step lies 0.26 ± 0.05 V from that of the stack with no layer, for an unknown cause. So the zero of these shifts is unsure by about that much, and those from the blank were mostly more negative than the measured ones.", "threshold_shift_of_all_cells_V": {"mean": -0.289, "standard_error": 0.06, "cells": 124, "mean_from_the_stack_with_no_layer": -0.02}, "left_out_of_the_mean_because": "the gap was under 0.2 eV", "r2SCAN": {"vacuum_step_hafnia_less_silica_eV": 0.017, "slab_gap_eV": 0.139, "highest_filled_state_shares": {"O": 0.96, "Si": 0.0, "Hf": 0.04, "Zr": 0.0, "Ce": 0.0}, "lowest_empty_state_shares": {"O": 0.04, "Si": 0.0, "Hf": 0.0, "Zr": 0.0, "Ce": 0.96}, "threshold_shift_V": -1.698, "largest_force_left_eV_per_angstrom": 0.149, "dopants": {"Ce": {"effective_coordination_number": 4.94, "oxygen_bond_angstrom": 2.224, "share_of_its_oxygens_on_Si": 0.91, "share_of_its_oxygens_on_Hf": 0.36}, "Zr": {"effective_coordination_number": 5.43, "oxygen_bond_angstrom": 2.078, "share_of_its_oxygens_on_Si": 0.5, "share_of_its_oxygens_on_Hf": 0.54}}, "Si_O_Si_bridges": 37, "oxygens_on_one_Si": 22, "O_O_bonds": 0}, "structure_from_the_learned_potentials": {"cell_angstrom": [10.5, 10.5, 29.0], "elements": "O O Si O O Si O Si Si O O O Si O O O O O O O O O O Si O O O O O Si Si O Si Si O O O O Si O O O O Si Si O Si Si Si O O Si Si O Si O O O Si O O O Si O Si O O Si O O O Si O O Hf O O O Hf O Hf O O O O O O Hf O O Hf O O O O O Hf O Hf O Hf O Hf O Hf Hf O Hf Hf Hf O Hf O O Hf O O Hf O Hf O Hf O O O O O O O O Hf Hf O Hf O O O O Hf O Hf O O O O O O O O Zr O Zr O O O O Zr O Zr Zr O Ce O O O Zr Ce O", "tags": "101110010000011110111100011001100101111000100010100000101101001000011010121221211211122112111121122211222212222121212122112212211112111222211212111111111111111111111111", "positions_angstrom": [[6.521, 6.684, 10.682], [4.267, 9.809, 8.629], [2.212, 5.387, 10.282], [8.519, 4.104, 11.062], [9.523, 0.916, 16.424], [1.011, 0.326, 6.582], [6.202, 9.382, 6.709], [5.384, 5.405, 10.726], [4.406, 6.244, 7.051], [1.91, 1.123, 5.481], [3.037, 5.492, 7.442], [6.726, 3.792, 5.021], [10.164, 8.204, 6.469], [1.233, 6.548, 9.711], [1.744, 7.805, 12.66], [8.711, 10.293, 13.917], [10.168, 2.072, 11.02], [7.624, 4.59, 7.439], [2.462, 9.187, 10.404], [6.016, 4.122, 9.842], [7.446, 1.757, 11.454], [1.862, 10.454, 12.627], [8.337, 10.475, 7.7], [10.288, 6.881, 9.011], [7.386, 8.302, 8.748], [2.015, 4.045, 9.228], [7.792, 8.902, 11.488], [5.408, 3.419, 7.303], [9.9, 5.67, 8.005], [2.392, 1.102, 13.662], [7.675, 9.246, 13.122], [10.489, 1.35, 7.288], [3.357, 1.663, 6.007], [2.573, 9.091, 12.041], [8.288, 2.269, 6.368], [2.654, 8.822, 14.942], [3.133, 6.256, 14.464], [9.455, 5.371, 13.805], [7.668, 7.811, 10.262], [9.252, 4.658, 5.517], [2.946, 2.609, 7.288], [0.332, 9.541, 5.856], [6.288, 10.075, 13.434], [2.288, 4.052, 7.617], [7.985, 3.82, 6.049], [8.599, 2.178, 9.003], [8.648, 2.538, 10.636], [4.647, 9.438, 7.088], [2.787, 10.293, 9.219], [0.233, 6.815, 5.834], [1.908, 10.267, 7.806], [6.268, 4.406, 8.292], [8.918, 1.454, 7.606], [4.84, 5.424, 5.685], [2.069, 7.437, 14.223], [10.433, 8.205, 8.084], [0.79, 7.171, 15.15], [1.673, 4.593, 11.54], [7.622, 9.087, 7.363], [9.137, 7.068, 10.17], [4.16, 0.255, 6.235], [5.475, 5.844, 8.259], [8.349, 0.156, 15.518], [4.175, 7.852, 6.841], [10.364, 5.351, 6.473], [8.543, 8.26, 6.31], [1.026, 4.237, 6.616], [6.355, 4.233, 15.087], [2.606, 1.235, 9.939], [4.233, 2.712, 5.091], [3.812, 5.776, 10.404], [5.255, 3.833, 5.706], [6.468, 6.626, 17.874], [6.71, 0.674, 23.918], [9.562, 4.398, 18.672], [6.714, 4.174, 23.928], [1.459, 0.672, 23.919], [3.277, 1.8, 19.405], [2.755, 9.414, 23.55], [0.418, 7.517, 20.236], [6.788, 5.777, 19.745], [9.48, 2.422, 22.159], [7.921, 0.837, 18.814], [3.144, 9.16, 18.183], [5.226, 8.079, 15.95], [9.152, 7.674, 23.971], [6.758, 5.92, 21.967], [4.117, 3.687, 18.642], [5.928, 7.667, 20.174], [6.755, 9.424, 21.961], [1.745, 6.001, 19.913], [7.124, 1.245, 15.655], [2.585, 4.148, 19.79], [5.433, 0.424, 20.256], [6.76, 2.43, 21.965], [7.704, 3.81, 18.939], [9.865, 7.544, 18.508], [1.507, 5.918, 21.967], [2.757, 2.418, 23.552], [6.711, 7.675, 23.92], [7.17, 7.403, 15.952], [8.802, 9.068, 19.287], [8.007, 9.42, 23.545], [4.227, 9.416, 22.159], [0.093, 0.672, 22.445], [8.008, 2.42, 23.549], [7.273, 3.491, 13.927], [8.008, 5.921, 23.552], [2.756, 5.916, 23.554], [0.092, 7.671, 22.446], [3.9, 7.668, 23.977], [7.268, 2.298, 17.52], [3.905, 4.166, 23.979], [8.718, 6.126, 19.496], [5.341, 7.668, 22.449], [0.28, 9.095, 17.568], [4.23, 5.918, 22.166], [9.882, 0.255, 18.537], [1.459, 7.668, 23.922], [0.096, 4.171, 22.449], [4.848, 3.659, 14.814], [4.358, 0.372, 18.442], [9.152, 0.668, 23.97], [9.479, 9.422, 22.153], [0.26, 0.706, 20.296], [3.9, 0.663, 23.972], [1.51, 2.428, 21.966], [10.374, 2.497, 18.486], [0.206, 4.183, 20.342], [2.63, 3.202, 17.108], [6.906, 9.618, 19.855], [5.346, 4.17, 22.453], [9.669, 3.871, 16.645], [1.426, 2.36, 19.886], [5.34, 4.416, 20.099], [4.232, 2.421, 22.165], [1.506, 9.419, 21.963], [9.155, 4.169, 23.973], [5.341, 0.668, 22.447], [1.286, 4.209, 15.252], [10.236, 5.547, 15.549], [1.463, 4.171, 23.927], [7.931, 9.255, 16.205], [9.48, 5.921, 22.163], [5.77, 9.385, 18.236], [4.032, 8.95, 12.707], [5.367, 2.129, 17.941], [7.653, 7.817, 13.865], [3.4, 6.863, 19.46], [1.533, 2.597, 11.04], [5.658, 4.835, 12.196], [2.007, 9.844, 16.654], [8.959, 6.671, 16.729], [6.6, 5.791, 14.773], [1.411, 0.898, 17.766], [4.024, 0.979, 13.813], [4.61, 9.552, 14.631], [2.113, 2.485, 12.918], [0.804, 2.499, 16.467], [3.267, 4.632, 15.622], [6.829, 3.973, 16.559], [6.088, 1.887, 13.085], [4.072, 5.366, 17.321], [0.603, 5.845, 18.149], [3.98, 0.13, 16.346], [4.65, 7.583, 18.13], [7.81, 5.435, 12.637], [1.6, 1.035, 15.103]]}, "structure_after_r2SCAN": {"cell_angstrom": [10.5, 10.5, 29.0], "elements": "O O Si O O Si O Si Si O O O Si O O O O O O O O O O Si O O O O O Si Si O Si Si O O O O Si O O O O Si Si O Si Si Si O O Si Si O Si O O O Si O O O Si O Si O O Si O O O Si O O Hf O O O Hf O Hf O O O O O O Hf O O Hf O O O O O Hf O Hf O Hf O Hf O Hf Hf O Hf Hf Hf O Hf O O Hf O O Hf O Hf O Hf O O O O O O O O Hf Hf O Hf O O O O Hf O Hf O O O O O O O O Zr O Zr O O O O Zr O Zr Zr O Ce O O O Zr Ce O", "tags": "101110010000011110111100011001100101111000100010100000101101001000011010121221211211122112111121122211222212222121212122112212211112111222211212111111111111111111111111", "positions_angstrom": [[6.517, 6.637, 10.619], [4.267, 9.809, 8.629], [2.203, 5.346, 10.312], [8.538, 3.956, 10.956], [9.98, 0.423, 16.1], [1.011, 0.326, 6.582], [6.202, 9.382, 6.709], [5.381, 5.388, 10.746], [4.406, 6.244, 7.051], [1.91, 1.123, 5.481], [3.037, 5.492, 7.442], [6.726, 3.792, 5.021], [10.164, 8.204, 6.469], [1.21, 6.486, 9.722], [1.847, 7.452, 12.35], [9.066, 9.888, 13.645], [10.253, 1.946, 11.0], [7.624, 4.59, 7.439], [2.439, 9.01, 10.213], [5.993, 4.111, 9.84], [7.594, 1.529, 11.452], [2.037, 10.107, 12.483], [8.337, 10.475, 7.7], [10.288, 6.881, 9.011], [7.386, 8.302, 8.748], [2.028, 4.019, 9.229], [7.894, 8.798, 11.373], [5.408, 3.419, 7.303], [9.9, 5.67, 8.005], [2.677, 0.735, 13.451], [7.943, 8.877, 12.998], [10.489, 1.35, 7.288], [3.357, 1.663, 6.007], [2.681, 8.764, 11.809], [8.288, 2.269, 6.368], [2.791, 8.276, 14.668], [3.237, 5.781, 14.018], [9.598, 4.778, 13.555], [7.67, 7.706, 10.199], [9.252, 4.658, 5.517], [2.946, 2.609, 7.288], [0.332, 9.541, 5.856], [6.557, 9.635, 13.438], [2.288, 4.052, 7.617], [7.985, 3.82, 6.049], [8.599, 2.178, 9.003], [8.727, 2.395, 10.629], [4.647, 9.438, 7.088], [2.785, 10.236, 9.192], [0.233, 6.815, 5.834], [1.908, 10.267, 7.806], [6.268, 4.406, 8.292], [8.918, 1.454, 7.606], [4.84, 5.424, 5.685], [2.154, 6.955, 13.884], [10.433, 8.205, 8.084], [0.865, 6.601, 14.747], [1.707, 4.495, 11.562], [7.622, 9.087, 7.363], [9.121, 6.952, 10.136], [4.16, 0.255, 6.235], [5.475, 5.844, 8.259], [8.766, -0.256, 15.239], [4.175, 7.852, 6.841], [10.364, 5.351, 6.473], [8.543, 8.26, 6.31], [1.026, 4.237, 6.616], [6.494, 3.865, 15.01], [2.655, 1.155, 9.951], [4.233, 2.712, 5.091], [3.804, 5.73, 10.415], [5.255, 3.833, 5.706], [6.753, 6.06, 17.567], [7.187, -0.016, 23.571], [9.958, 3.854, 18.46], [7.19, 3.484, 23.581], [1.936, -0.018, 23.571], [3.779, 1.201, 18.994], [3.232, 8.725, 23.202], [0.864, 6.848, 19.894], [7.139, 5.171, 19.426], [9.957, 1.732, 21.812], [8.321, 0.298, 18.384], [3.535, 8.577, 17.842], [5.47, 7.539, 15.569], [9.629, 6.984, 23.623], [7.235, 5.231, 21.619], [4.617, 3.026, 18.06], [6.337, 7.032, 19.906], [7.232, 8.734, 21.614], [2.174, 5.304, 19.582], [7.607, 0.909, 15.295], [2.99, 3.508, 19.134], [5.892, -0.266, 19.908], [7.236, 1.74, 21.617], [8.105, 3.241, 18.726], [10.296, 6.987, 18.228], [1.984, 5.228, 21.619], [3.234, 1.728, 23.205], [7.188, 6.985, 23.572], [7.452, 7.065, 15.854], [9.221, 8.512, 18.982], [8.483, 8.731, 23.198], [4.704, 8.727, 21.812], [0.57, -0.018, 22.098], [8.484, 1.73, 23.202], [7.46, 3.144, 13.874], [8.484, 5.231, 23.204], [3.233, 5.226, 23.207], [0.569, 6.981, 22.098], [4.377, 6.978, 23.629], [7.799, 1.87, 17.24], [4.382, 3.476, 23.631], [9.069, 5.593, 19.152], [5.818, 6.978, 22.101], [0.666, 8.549, 17.249], [4.706, 5.228, 21.818], [10.26, -0.301, 18.239], [1.936, 6.978, 23.574], [0.573, 3.481, 22.102], [5.058, 3.279, 14.469], [4.877, -0.261, 18.126], [9.628, -0.022, 23.622], [9.955, 8.732, 21.806], [0.683, 0.094, 19.944], [4.376, -0.027, 23.625], [1.986, 1.738, 21.618], [10.776, 1.971, 18.167], [0.694, 3.55, 20.022], [3.084, 2.594, 16.583], [7.3, 8.881, 19.53], [5.823, 3.48, 22.105], [9.678, 3.277, 16.422], [1.92, 1.716, 19.514], [5.686, 3.798, 19.596], [4.709, 1.731, 21.818], [1.982, 8.729, 21.615], [9.632, 3.479, 23.625], [5.818, -0.022, 22.099], [1.402, 3.722, 15.083], [10.341, 5.001, 15.302], [1.939, 3.481, 23.58], [8.29, 8.892, 15.952], [9.956, 5.231, 21.815], [6.202, 8.66, 17.864], [4.183, 8.557, 12.354], [5.886, 1.388, 17.594], [7.958, 7.407, 13.648], [3.787, 6.273, 19.233], [1.608, 2.526, 11.028], [5.706, 4.894, 12.225], [2.358, 9.364, 16.401], [9.24, 6.252, 16.481], [6.939, 5.385, 14.766], [1.797, 0.397, 17.535], [4.302, 0.551, 13.524], [4.78, 8.959, 14.326], [2.371, 2.182, 12.824], [1.109, 1.985, 16.204], [3.412, 4.195, 15.228], [6.62, 3.444, 16.538], [6.4, 1.43, 13.203], [4.246, 4.982, 16.864], [0.928, 5.223, 17.779], [4.327, -0.441, 15.984], [4.872, 6.924, 17.768], [7.892, 5.228, 12.553], [1.932, 0.563, 14.892]]}, "run_times": ["melt and quench of 2 cells with the learned potential PET-MAD, 64 runs (168 atoms): 2,177 to 7,781 s each on 4 vCPUs (AMD EPYC, Intel Xeon).", "r²SCAN relaxation, 128 runs (168 atoms): 385 to 3,536 s each on 16 vCPUs (AMD EPYC, Intel Xeon).", "HSE06 single point, 4 runs (168 atoms): 550 to 2,776 s each on 16 vCPUs (AMD EPYC, Intel Xeon)."]}